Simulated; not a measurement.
{"material": "C2/m TiO(201) on P6₃/mmc Sr(10-11)", "family": "joints between two conductors", "design": {"substrate": "Sr", "film": "TiO", "fit": 1}, "method": "One abrupt interface between two stoichiometric slabs in vacuum, at 0 K, with the film strained to the substrate. Indices are on the axes of each space group's standard setting. Each crystal was relaxed beforehand in r²SCAN+rVV10 in VASP. The learned potential PET-MAD ranked its faces and endings, and with D3 chose the arrangement, and but for magnetic metals and some other magnets set the film's thinning and inner displacements and each slab's far face, which DFT holds as they are. r²SCAN+rVV10 in our DFT code (PAW, 480 eV, dipole correction) relaxed up to 6 Å on each side of the interface, and the same atoms of each slab alone, for up to three pairs of endings. The values are those of the pair with the highest work of separation less the cost of its two cuts, which is the potential's less what the bare slabs gain in DFT.", "check_against_measurements": {"summary": "The works were compared with published values for 30 pairs. The 6 pairs of solid elements, whose values rest on estimated surface energies, were 0.27 J/m² off (root mean square), but the 24 of a metal on a carbide, nitride or boride, mostly measured as liquid drops and then raised by 28% (the median by which the solid metals' calculated surface energies exceed their liquids' measured surface tensions), were 1.3 J/m² too high on average, and their differences hardly beat predicting none (1.15 against 1.26 J/m²). The work functions of 41 faces, nearly all of elements, were 0.31 eV off, and 0.11 eV too low on average. Works between other compounds, and the distance, are unchecked. About a fifth of the library was added after this comparison: most of its magnets, ordered alloys and semimetals, every crystal of over 24 atoms, and those with Pr, Nd or a noble gas.", "properties": {"work of separation": {"bar": "missed, with an error in a change of 1.18 J/m², against a bar of 0.45 and 1.44 for predicting no change", "least_change_taken_as_resolved": "1.45 J/m²"}, "contact potential": {"bar": "missed, with an error in a change of 0.41 eV, against a bar of 0.30 and 0.82 for predicting no change", "least_change_taken_as_resolved": "0.45 eV"}}}, "warnings": ["Nothing tests how far the two crystals would react in time, or whether this interface could be grown. Other faces, endings or oxygen contents can give very different values."], "caution": "Some of these results are doubtful; see the notes after them.", "substrate": {"formula": "Sr", "space_group": "P6_3/mmc", "lattice_lengths_A": [4.275, 4.275, 7.102], "face": "(10-11)", "cells_in_the_ending": 1, "outer_planes_before_relaxing": "Sr, Sr at 0.5 Å", "bare_work_function_eV": 2.57}, "film": {"formula": "TiO", "space_group": "C2/m", "lattice_lengths_A": [9.291, 4.128, 5.825], "face": "(201)", "cells_in_the_ending": 1, "outer_planes_before_relaxing": "TiO, O at 0.6 Å, TiO at 1.1 Å, TiO at 1.6 Å", "on_the_relaxed_bare_face": "each element's outermost atom lies at a depth of 0.0 Å for O and 0.1 Å for Ti", "note": "The lattice lengths are the unstrained crystal's, and the bare levels the strained film's.", "bare_work_function_eV": 2.58}, "fit": "2 cells of TiO(201) on 2 of Sr(10-11), with [010] along [2-1-1-3], in 68.5 Å² and 96 atoms; the film is strained by +0.6% and −2.6% in the plane and +0.8% along its normal", "values": {"work_of_separation_J_per_m2": 1.89, "shortest_distance_across_A": 2.46, "contact_potential_eV": 0.01}, "standard_errors": {}, "definitions": {"work_of_separation_J_per_m2": "The energy to part the interface into two relaxed slabs, with the film still strained.", "shortest_distance_across_A": "The shortest distance between an atom of the substrate and one of the film.", "contact_potential_eV": "The film's work function less the substrate's, on the bare faces that join."}, "search": ["the learned potential PET-MAD, with D3's dispersion, relaxed 48 placings of 3 pairs of endings, and has a work of separation of 1.95 J/m² for this one", "Sr ends, before relaxing and in one cell of its face, in Sr, Sr at 0.5 Å", "TiO ends, before relaxing and in one cell of its face, in TiO, O at 0.6 Å, TiO at 1.1 Å, TiO at 1.6 Å"], "other_endings": ["in the same DFT with TiO ending in TiO, Ti at 0.6 Å, TiO at 1.1 Å, TiO at 1.6 Å, which ranks 0.36 J/m² behind: contact potential +0.55 eV and work of separation 1.49 J/m², with a bare work function of 3.12 eV for TiO and O–Sr nearest across (its joined cell's furthest atom, of Sr, moved 1.02 Å)", "in the same DFT with TiO ending in TiO, TiO at 0.6 Å, Ti at 1.1 Å, TiO at 1.6 Å, which ranks 0.44 J/m² behind: contact potential +0.45 eV and work of separation 1.46 J/m², with a bare work function of 3.02 eV for TiO and O–Sr nearest across (its joined cell's furthest atom, of Sr, moved 0.92 Å)"], "bonding": "shortest distance across 2.46 Å (O–Sr, the film's atom first); contacts within 1.17 times their covalent radii and 0.7 Å of both atoms' shortest: O–Sr 17.5 per nm² at 2.46–2.99 Å", "structure": {"cell_A": [[2.138, 8.009, 0.0], [-8.551, 0.0, 0.0], [0.0, 0.0, 38.4]], "symbols": "Sr Sr Sr Sr Sr Sr Sr Sr Sr Sr Sr Sr Sr Sr Sr Sr O Ti Ti Ti O O Ti O Ti O O Ti Ti Ti O O Ti O Ti O O Ti Ti Ti O O Ti O Ti O O Ti Ti Ti O O Ti O Ti O O Ti Ti Ti O O Ti O Ti O O Ti Ti Ti O O Ti O Ti O O Ti Ti Ti O O Ti O Ti O O Ti Ti Ti O O Ti O Ti O", "substrate_atoms": 16, "positions_from_the_learned_potential_A": [[-2.12, 3.78, 7.57], [-4.27, 0.04, 8.04], [-4.26, 5.56, 10.77], [-2.14, 1.83, 11.28], [-2.31, 7.55, 14.03], [-3.98, 3.74, 14.33], [-2.37, 1.59, 17.44], [-1.32, 5.65, 17.5], [-6.4, 3.78, 7.57], [0.01, 0.04, 8.04], [0.01, 5.56, 10.77], [-6.42, 1.83, 11.28], [1.9, 7.13, 14.4], [0.31, 3.26, 14.69], [-6.67, 0.57, 17.88], [-5.63, 4.59, 17.93], [-4.93, 4.39, 30.83], [-5.39, 2.38, 30.39], [-6.51, 4.81, 29.85], [-0.3, 3.26, 29.46], [0.09, 5.3, 29.73], [-2.24, 3.76, 29.08], [-1.73, 5.77, 28.99], [-4.7, 2.22, 28.57], [-6.58, 2.68, 28.04], [-6.05, 4.69, 27.91], [0.06, 3.16, 27.43], [0.5, 5.19, 27.49], [-1.84, 3.65, 27.02], [-3.07, 6.09, 26.61], [-3.7, 4.11, 26.43], [-6.08, 2.56, 25.99], [-5.61, 4.58, 25.91], [1.06, 5.05, 25.49], [-0.81, 5.52, 25.04], [-1.38, 3.53, 24.93], [-2.71, 6.0, 24.54], [-3.32, 4.02, 24.37], [-5.68, 2.46, 23.97], [-6.96, 4.92, 23.54], [-7.57, 2.94, 23.44], [-0.35, 5.41, 22.97], [-0.91, 3.41, 22.88], [-2.77, 3.88, 22.42], [-4.65, 4.34, 21.99], [-5.21, 2.34, 21.98], [-6.57, 4.82, 21.45], [-7.18, 2.83, 21.36], [0.09, 5.29, 20.86], [-2.25, 3.74, 20.45], [-1.77, 5.76, 20.26], [-4.2, 4.22, 19.93], [-4.74, 2.22, 20.08], [-6.5, 2.66, 19.34], [0.16, 3.13, 19.02], [0.67, 5.15, 18.88], [-6.0, 0.39, 30.83], [-4.32, 6.38, 30.39], [-7.58, 0.8, 29.85], [0.77, 7.27, 29.46], [-0.97, 1.29, 29.73], [-1.17, 7.76, 29.08], [-2.79, 1.76, 28.99], [-3.63, 6.22, 28.57], [-5.52, 6.69, 28.04], [-7.12, 0.68, 27.91], [1.13, 7.17, 27.43], [-0.56, 1.18, 27.49], [-0.77, 7.66, 27.02], [-4.14, 2.09, 26.61], [-4.77, 0.11, 26.43], [-5.01, 6.57, 25.99], [-6.68, 0.58, 25.91], [-0.01, 1.04, 25.49], [-1.88, 1.51, 25.04], [-0.32, 7.54, 24.93], [-3.78, 2.0, 24.54], [-4.39, 0.01, 24.37], [-4.61, 6.47, 23.97], [-8.02, 0.91, 23.54], [-6.5, 6.94, 23.44], [-1.42, 1.41, 22.97], [0.15, 7.42, 22.89], [-1.7, 7.88, 22.43], [-5.72, 0.34, 21.98], [-4.14, 6.35, 21.99], [-7.64, 0.81, 21.46], [-6.11, 6.84, 21.36], [-0.98, 1.29, 20.86], [-1.18, 7.75, 20.46], [-2.84, 1.76, 20.26], [-5.26, 0.22, 19.93], [-3.67, 6.22, 20.09], [-5.42, 6.67, 19.35], [1.23, 7.14, 19.06], [-0.39, 1.14, 18.87]], "relaxed_positions_A": [[-2.12, 3.78, 7.57], [-4.27, 0.04, 8.04], [-4.26, 5.56, 10.77], [-2.14, 1.83, 11.28], [-2.28, 7.54, 14.02], [-4.02, 3.72, 14.37], [-2.31, 1.59, 17.4], [-1.28, 5.65, 17.48], [-6.4, 3.78, 7.57], [0.01, 0.04, 8.04], [0.01, 5.56, 10.77], [-6.42, 1.83, 11.28], [1.98, 7.22, 14.23], [0.3, 3.38, 14.55], [-6.65, 0.58, 17.88], [-5.62, 4.58, 17.96], [-4.9, 4.37, 30.89], [-5.36, 2.36, 30.45], [-6.47, 4.79, 29.92], [-0.27, 3.24, 29.52], [0.13, 5.27, 29.8], [-2.2, 3.73, 29.15], [-1.69, 5.74, 29.05], [-4.66, 2.2, 28.63], [-6.55, 2.66, 28.1], [-6.02, 4.66, 27.98], [0.1, 3.14, 27.5], [0.54, 5.17, 27.55], [-1.81, 3.63, 27.09], [-3.03, 6.07, 26.68], [-3.67, 4.09, 26.5], [-6.04, 2.54, 26.06], [-5.58, 4.56, 25.97], [1.09, 5.02, 25.55], [-0.77, 5.5, 25.11], [-1.35, 3.51, 24.99], [-2.68, 5.98, 24.61], [-3.3, 4.0, 24.4], [-5.65, 2.45, 24.02], [-6.92, 4.9, 23.65], [-7.54, 2.92, 23.43], [-0.32, 5.39, 23.01], [-0.89, 3.4, 22.92], [-2.77, 3.86, 22.46], [-4.65, 4.33, 22.03], [-5.23, 2.34, 22.0], [-6.57, 4.81, 21.55], [-7.22, 2.84, 21.33], [0.09, 5.29, 20.9], [-2.27, 3.75, 20.49], [-1.76, 5.75, 20.33], [-4.21, 4.22, 20.0], [-4.72, 2.2, 20.09], [-6.53, 2.66, 19.39], [0.16, 3.12, 19.05], [0.66, 5.15, 18.91], [-5.97, 0.37, 30.89], [-4.29, 6.36, 30.45], [-7.54, 0.78, 29.92], [0.8, 7.24, 29.52], [-0.94, 1.27, 29.8], [-1.14, 7.74, 29.15], [-2.76, 1.74, 29.05], [-3.59, 6.2, 28.63], [-5.48, 6.66, 28.1], [-7.09, 0.66, 27.98], [1.17, 7.14, 27.5], [-0.53, 1.16, 27.55], [-0.74, 7.63, 27.09], [-4.1, 2.06, 26.68], [-4.73, 0.09, 26.5], [-4.97, 6.55, 26.06], [-6.64, 0.56, 25.97], [0.02, 1.02, 25.55], [-1.84, 1.49, 25.11], [-0.28, 7.51, 24.99], [-3.75, 1.98, 24.61], [-4.37, -0.01, 24.4], [-4.58, 6.45, 24.02], [-7.99, 0.9, 23.65], [-6.47, 6.93, 23.43], [-1.39, 1.39, 23.01], [0.18, 7.41, 22.92], [-1.7, 7.87, 22.46], [-5.71, 0.32, 22.03], [-4.16, 6.34, 22.01], [-7.64, 0.8, 21.55], [-6.14, 6.84, 21.34], [-0.97, 1.29, 20.9], [-1.2, 7.76, 20.48], [-2.83, 1.75, 20.34], [-5.28, 0.21, 19.99], [-3.65, 6.22, 20.1], [-5.45, 6.68, 19.39], [1.23, 7.14, 19.07], [-0.41, 1.14, 18.89]], "largest_force_eV_per_A": 0.013}, "notes_on_the_results": {"warnings": ["In the joined cell, through much of the slab of Sr, some distances between neighbours have changed by about 0.4 Å beyond any strain, so it may no longer have the structure that is named."]}, "run_times": ["structure search with the learned potential PET-MAD and D3 (96 atoms): 202 s on 16 vCPUs (Intel Xeon).", "r²SCAN+rVV10 relaxation of a slab in our DFT code, 7 runs (16 to 96 atoms): 12 to 313 s each on 16 vCPUs (AMD EPYC, Intel Xeon).", "r²SCAN+rVV10 single point of a slab in our DFT code, 7 runs (16 to 96 atoms): 14 to 159 s each on 16 vCPUs (AMD EPYC, Intel Xeon)."]}